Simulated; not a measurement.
{"material": "amorphous SiO₂/largely crystalline HfO₂ with an oxide layer of 75% Ti and 25% Ce", "family": "dipole layers between amorphous silica and largely crystalline hafnia", "design": {"dopant": "Ti", "codopant": "Ce", "share": 25}, "added_cations_1e14_per_cm2": {"Ce": 1.81, "Ti": 5.44}, "method": "Learned potentials made this structure. NEP89 quenched the two films, and PET-MAD relaxed them, and then, with every mass set to 25 u, melted the middle of the stack at 5000 K, held it at 3200 K for 4.5 ps, cooled it to 1400 K in 9 ps and then to 100 K, and relaxed it. r²SCAN at 500 eV (PAW, Γ point, dipole correction) then relaxed it for up to 12 steps, towards 0.12 eV/Å. Atoms tagged 0 stayed where the potentials put them, and those tagged 2 moved as one body. The undoped stacks' and crystalline oxides' values were calculated beforehand in the DFT code, with the same PAW files. A threshold shift is the vacuum step of a blank, which is the same stack with a layer of HfO₂, less this stack's.", "check_against_measurements": "This method missed its check: for six elements, differences between mean shifts were 0.32 V off, where 0.25 was allowed and predicting no change gives 0.44. That supports a large change's direction, and not its size. The other quantities are unchecked. No measured shift was compared for Ce. Measured with Ti alone, in other stacks: about +0.25 V for 1 nm of its oxide (Maeng et al., Applied Physics Letters 96, 082905, 2010).", "limits": "There is no silicon channel, gate metal or fixed charge, and the layer was put at the interface by hand. The potentials have no explicit long-range electrostatics. PET-MAD's energies favour large dipoles more than r²SCAN's do, so it probably exaggerates differences between layers. The slab's free faces can set its gap. The melt's height is fixed by an assumed volume for each oxide, which the added thickness mostly repeats.", "note": "This is one small glass. Its step scatters from glass to glass by 0.6 to 1.2 V, depending on the layer, so only the mean of many is a prediction. A state's shares are as the DFT code divides it among the atoms, and another division would give other shares.", "zero_of_the_shifts": "The blank only adds HfO₂ to HfO₂, which should shift nothing, yet its vacuum step lies 0.26 ± 0.05 V from that of the stack with no layer, for an unknown cause. So the zero of these shifts is unsure by about that much, and those from the blank were mostly more negative than the measured ones.", "threshold_shift_of_all_cells_V": {"mean": -0.278, "standard_error": 0.061, "cells": 122, "mean_from_the_stack_with_no_layer": -0.015}, "r2SCAN": {"vacuum_step_hafnia_less_silica_eV": -0.82, "slab_gap_eV": 1.839, "highest_filled_state_shares": {"O": 0.95, "Si": 0.0, "Hf": 0.05, "Ti": 0.0, "Ce": 0.0}, "lowest_empty_state_shares": {"O": 0.03, "Si": 0.0, "Hf": 0.0, "Ti": 0.0, "Ce": 0.96}, "threshold_shift_V": -0.882, "largest_force_left_eV_per_angstrom": 0.109, "dopants": {"Ce": {"effective_coordination_number": 4.0, "oxygen_bond_angstrom": 2.152, "share_of_its_oxygens_on_Si": 0.2, "share_of_its_oxygens_on_Hf": 0.5}, "Ti": {"effective_coordination_number": 4.29, "oxygen_bond_angstrom": 1.861, "share_of_its_oxygens_on_Si": 0.33, "share_of_its_oxygens_on_Hf": 0.59}}, "Si_O_Si_bridges": 41, "oxygens_on_one_Si": 14, "O_O_bonds": 0}, "structure_from_the_learned_potentials": {"cell_angstrom": [10.5, 10.5, 29.0], "elements": "O O O O O Si Si Si Si O Si Si O O O O O O O O Si Si O O Si Si O O O O Si O O Si Si O O Si O O Si Si Si Si O Si O O O O O O Si Si O O O Si O O O O O Si O O O O O Si O O Hf O Hf Hf Hf Hf O O O O O O O O O O O Hf O O O O O O O O O O O O O O Hf Hf Hf O O O O O Hf Hf Hf O O O O O Hf Hf Hf Hf Hf Hf O Hf O Hf Hf O O O O O Hf Hf O O Hf O O O Ti O O O Ti Ce Ti Ti Ce O Ti O O O O O O O O O O O O Ti", "tags": "011010011110010011100101011000111100001111111011100001110000000000111001221111211121211221222121121212211212212121211212122122221122111121222112111111111111111111111111", "positions_angstrom": [[1.5, 6.109, 8.595], [9.263, 3.528, 12.435], [9.706, 9.199, 11.533], [9.453, 1.032, 5.268], [1.669, 8.772, 10.5], [4.208, 8.184, 6.273], [9.647, 2.476, 6.063], [7.126, 6.236, 11.898], [0.354, 8.17, 11.19], [4.132, 9.626, 10.771], [7.993, 4.57, 9.487], [3.072, 6.487, 8.462], [7.533, 4.379, 7.964], [7.404, 5.857, 10.34], [8.498, 3.562, 5.65], [2.8, 2.696, 7.587], [2.293, 1.456, 9.882], [5.021, 3.31, 11.162], [6.805, 7.704, 12.611], [9.347, 2.106, 7.626], [7.524, 4.675, 6.378], [1.576, 2.091, 11.169], [7.769, 8.031, 7.707], [7.535, 3.234, 10.309], [6.704, 9.218, 7.737], [10.434, 6.328, 8.791], [5.894, 5.357, 12.436], [3.265, 4.152, 5.503], [8.193, 6.123, 5.993], [9.105, 8.671, 5.467], [4.666, 4.308, 12.414], [6.734, 2.441, 12.866], [9.145, 0.544, 9.757], [6.407, 2.449, 11.256], [9.963, 10.041, 5.779], [0.976, 9.902, 5.26], [5.645, 8.907, 6.552], [2.952, 1.328, 8.452], [6.131, 0.952, 10.703], [4.627, 3.471, 13.871], [1.945, 7.915, 13.635], [3.196, 8.334, 10.928], [9.557, 0.294, 11.294], [6.55, 5.417, 16.484], [9.582, 4.97, 9.167], [2.338, 2.895, 6.03], [8.476, 0.748, 12.352], [3.528, 6.999, 9.999], [3.136, 8.17, 12.547], [3.351, 7.867, 7.626], [0.69, 3.065, 5.898], [9.98, 10.101, 7.402], [4.397, 5.188, 6.141], [5.199, 10.423, 9.876], [6.008, 9.201, 9.188], [2.506, 2.245, 12.471], [5.934, 4.643, 5.938], [2.359, 10.478, 5.875], [3.961, 5.355, 7.709], [3.424, 9.337, 5.453], [2.252, 0.192, 7.507], [2.692, 1.472, 5.28], [4.458, 0.77, 8.715], [8.807, 7.499, 6.6], [10.143, 7.243, 7.463], [4.354, 6.725, 5.526], [10.21, 7.05, 10.231], [0.451, 1.016, 11.583], [8.572, 6.11, 12.751], [9.003, 0.622, 8.183], [7.481, 0.161, 7.753], [1.006, 4.344, 13.922], [3.936, 4.996, 23.311], [5.086, 3.245, 23.736], [2.439, 8.607, 19.184], [4.083, 3.515, 17.416], [9.865, 5.844, 17.433], [10.479, 9.102, 16.156], [10.336, 3.255, 23.74], [9.221, 10.468, 19.766], [3.11, 4.648, 16.121], [4.476, 8.709, 19.318], [2.644, 3.253, 23.687], [6.596, 0.374, 14.964], [5.407, 4.996, 21.922], [4.327, 1.996, 19.17], [1.452, 3.218, 20.109], [5.406, 8.498, 21.92], [10.333, 10.254, 23.735], [6.002, 2.31, 14.923], [7.891, 10.252, 23.685], [7.933, 8.502, 21.728], [5.407, 1.5, 21.917], [7.902, 8.324, 18.285], [2.642, 10.25, 23.682], [1.66, 6.916, 20.107], [7.904, 2.745, 15.149], [2.686, 1.505, 21.728], [6.997, 1.022, 17.738], [2.684, 8.504, 21.723], [1.566, 10.25, 20.111], [5.084, 10.248, 23.732], [5.081, 6.746, 23.735], [7.134, 6.059, 15.121], [9.302, 8.535, 19.616], [1.272, 10.255, 22.21], [5.192, 0.239, 18.47], [7.935, 5.001, 21.73], [10.332, 6.751, 23.736], [6.767, 3.209, 20.128], [7.89, 6.755, 23.686], [10.12, 1.708, 14.503], [6.525, 3.249, 22.21], [7.944, 1.475, 19.56], [1.275, 3.255, 22.212], [6.406, 0.028, 20.052], [6.613, 6.455, 20.01], [7.936, 1.504, 21.729], [4.597, 1.632, 16.472], [7.894, 3.252, 23.687], [2.17, 5.04, 19.625], [3.934, 8.498, 23.308], [9.184, 8.501, 23.313], [7.906, 4.805, 19.637], [6.521, 6.748, 22.211], [9.188, 5.001, 23.314], [2.64, 6.753, 23.678], [3.94, 1.498, 23.311], [3.924, 4.77, 18.923], [2.449, 1.502, 19.575], [6.523, 10.25, 22.21], [0.156, 8.504, 21.923], [9.91, 4.256, 16.295], [7.75, 5.372, 17.596], [5.453, 6.404, 17.115], [8.494, 8.605, 15.226], [9.188, 1.504, 23.314], [5.984, 7.662, 18.523], [0.158, 1.507, 21.924], [2.685, 4.998, 21.726], [1.27, 6.752, 22.207], [9.093, 0.06, 16.657], [5.811, 9.284, 17.112], [0.156, 5.002, 21.921], [7.332, 10.062, 16.342], [2.207, 2.442, 17.679], [0.24, 6.999, 16.085], [5.869, 3.933, 16.389], [8.712, 2.199, 13.47], [9.869, 2.247, 16.472], [2.184, 6.262, 16.344], [2.579, 3.459, 13.841], [0.23, 4.942, 12.112], [2.4, 2.089, 15.059], [7.878, 7.321, 14.059], [2.517, 6.816, 14.64], [9.436, 6.216, 19.434], [0.266, 8.559, 18.237], [1.187, 9.059, 14.478], [3.109, 10.462, 18.125], [1.218, 5.321, 17.894], [0.76, 7.336, 12.558], [2.745, 7.532, 17.46], [3.163, 4.845, 12.457], [1.006, 3.541, 10.758], [8.982, 3.113, 18.837], [1.036, 0.259, 16.557], [2.624, 1.064, 16.479]]}, "structure_after_r2SCAN": {"cell_angstrom": [10.5, 10.5, 29.0], "elements": "O O O O O Si Si Si Si O Si Si O O O O O O O O Si Si O O Si Si O O O O Si O O Si Si O O Si O O Si Si Si Si O Si O O O O O O Si Si O O O Si O O O O O Si O O O O O Si O O Hf O Hf Hf Hf Hf O O O O O O O O O O O Hf O O O O O O O O O O O O O O Hf Hf Hf O O O O O Hf Hf Hf O O O O O Hf Hf Hf Hf Hf Hf O Hf O Hf Hf O O O O O Hf Hf O O Hf O O O Ti O O O Ti Ce Ti Ti Ce O Ti O O O O O O O O O O O O Ti", "tags": "011010011110010011100101011000111100001111111011100001110000000000111001221111211121211221222121121212211212212121211212122122221122111121222112111111111111111111111111", "positions_angstrom": [[1.5, 6.109, 8.595], [9.304, 3.566, 12.465], [9.76, 9.19, 11.52], [9.453, 1.032, 5.268], [1.706, 8.763, 10.481], [4.208, 8.184, 6.273], [9.647, 2.476, 6.063], [7.17, 6.232, 11.818], [0.397, 8.154, 11.174], [4.154, 9.644, 10.766], [8.037, 4.558, 9.465], [3.072, 6.487, 8.462], [7.533, 4.379, 7.964], [7.442, 5.87, 10.262], [8.498, 3.562, 5.65], [2.8, 2.696, 7.587], [2.291, 1.441, 9.878], [5.064, 3.296, 11.096], [6.833, 7.703, 12.508], [9.347, 2.106, 7.626], [7.524, 4.675, 6.378], [1.576, 2.12, 11.143], [7.769, 8.031, 7.707], [7.605, 3.227, 10.299], [6.704, 9.218, 7.737], [10.439, 6.326, 8.782], [5.959, 5.333, 12.356], [3.265, 4.152, 5.503], [8.193, 6.123, 5.993], [9.105, 8.671, 5.467], [4.716, 4.3, 12.343], [6.789, 2.423, 12.81], [9.162, 0.532, 9.755], [6.454, 2.444, 11.212], [9.963, 10.041, 5.779], [0.976, 9.902, 5.26], [5.645, 8.907, 6.552], [2.952, 1.328, 8.452], [6.187, 0.947, 10.652], [4.7, 3.457, 13.784], [2.025, 7.893, 13.59], [3.238, 8.337, 10.901], [9.592, 0.282, 11.287], [6.547, 5.372, 16.353], [9.61, 4.959, 9.126], [2.338, 2.895, 6.03], [8.513, 0.709, 12.358], [3.559, 6.991, 9.987], [3.213, 8.152, 12.512], [3.351, 7.867, 7.626], [0.69, 3.065, 5.898], [9.98, 10.101, 7.402], [4.397, 5.188, 6.141], [5.22, 10.429, 9.862], [6.009, 9.188, 9.184], [2.503, 2.344, 12.425], [5.934, 4.643, 5.938], [2.359, 10.478, 5.875], [3.961, 5.355, 7.709], [3.424, 9.337, 5.453], [2.252, 0.192, 7.507], [2.692, 1.472, 5.28], [4.458, 0.77, 8.715], [8.807, 7.499, 6.6], [10.143, 7.243, 7.463], [4.354, 6.725, 5.526], [10.234, 7.035, 10.229], [0.461, 1.043, 11.582], [8.621, 6.129, 12.662], [9.003, 0.622, 8.183], [7.481, 0.161, 7.753], [1.093, 4.393, 13.932], [3.964, 4.952, 23.157], [5.114, 3.201, 23.582], [2.478, 8.556, 19.074], [4.093, 3.431, 17.276], [9.875, 5.794, 17.265], [10.523, 9.07, 16.067], [10.364, 3.21, 23.586], [9.254, 10.435, 19.624], [3.116, 4.514, 15.92], [4.514, 8.646, 19.173], [2.672, 3.208, 23.533], [6.592, 0.291, 14.829], [5.435, 4.952, 21.768], [4.34, 1.934, 19.046], [1.476, 3.166, 19.949], [5.434, 8.454, 21.766], [10.361, 10.209, 23.581], [6.037, 2.232, 14.828], [7.919, 10.208, 23.532], [7.961, 8.458, 21.574], [5.435, 1.455, 21.763], [7.957, 8.267, 18.159], [2.669, 10.205, 23.529], [1.668, 6.868, 19.956], [7.935, 2.615, 15.116], [2.713, 1.46, 21.574], [7.036, 0.972, 17.582], [2.712, 8.459, 21.569], [1.595, 10.204, 19.961], [5.111, 10.204, 23.578], [5.109, 6.702, 23.581], [7.155, 6.015, 14.998], [9.344, 8.501, 19.496], [1.3, 10.21, 22.056], [5.212, 0.19, 18.306], [7.962, 4.956, 21.576], [10.36, 6.706, 23.582], [6.816, 3.17, 19.971], [7.918, 6.711, 23.532], [10.224, 1.754, 14.456], [6.553, 3.204, 22.056], [7.951, 1.421, 19.426], [1.303, 3.211, 22.058], [6.428, -0.016, 19.892], [6.642, 6.41, 19.863], [7.964, 1.46, 21.575], [4.664, 1.537, 16.414], [7.921, 3.208, 23.533], [2.164, 4.995, 19.47], [3.962, 8.453, 23.154], [9.212, 8.457, 23.16], [7.93, 4.785, 19.495], [6.549, 6.704, 22.057], [9.215, 4.956, 23.16], [2.668, 6.709, 23.525], [3.967, 1.454, 23.157], [3.905, 4.707, 18.753], [2.465, 1.455, 19.43], [6.55, 10.205, 22.056], [0.184, 8.459, 21.77], [9.831, 4.236, 16.114], [7.746, 5.336, 17.464], [5.446, 6.36, 16.97], [8.547, 8.551, 15.12], [9.216, 1.459, 23.161], [6.021, 7.615, 18.369], [0.185, 1.463, 21.77], [2.713, 4.954, 21.572], [1.298, 6.708, 22.053], [9.132, 0.018, 16.514], [5.861, 9.22, 16.977], [0.184, 4.958, 21.768], [7.365, 10.033, 16.215], [2.239, 2.367, 17.51], [0.289, 6.955, 15.952], [5.884, 3.881, 16.262], [8.789, 2.175, 13.453], [9.884, 2.23, 16.466], [2.216, 6.17, 16.235], [2.666, 3.507, 13.861], [0.293, 4.931, 12.11], [2.601, 1.968, 14.899], [7.89, 7.316, 13.971], [2.604, 6.782, 14.569], [9.48, 6.146, 19.28], [0.313, 8.54, 18.111], [1.296, 9.049, 14.432], [3.143, 10.385, 17.978], [1.209, 5.198, 17.718], [0.823, 7.324, 12.535], [2.77, 7.41, 17.371], [3.225, 4.868, 12.418], [0.969, 3.547, 10.685], [9.02, 3.034, 18.652], [1.046, 0.239, 16.473], [2.665, 0.956, 16.331]]}, "run_times": ["melt and quench of 2 cells with the learned potential PET-MAD, 64 runs (168 atoms): 2,931 to 5,860 s each on 4 vCPUs (AMD EPYC).", "r²SCAN relaxation, 128 runs (168 atoms): 215 to 11,271 s each on 16 vCPUs (AMD EPYC, Intel Xeon).", "HSE06 single point, 4 runs (168 atoms): 455 to 694 s each on 16 vCPUs (AMD EPYC)."]}